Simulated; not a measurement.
{"formula": "SrLaMgIn", "space_group": "P4mm", "property": "relaxed structure and formation energy", "method": {"name": "r²SCAN", "program": "dft", "known_error": "On alloys and other crystals with few anions or none in our tests, it missed measured formation enthalpies by 0.05 eV per atom and volumes by 1.5% on average. Its competing phases and elements may have used any of our builds. Put on one zero, their energies agreed within 0.13 meV per atom in nine of ten, but about one magnetic run in fifty ended in another state."}, "notes": ["A learned potential took the relaxation's first steps, and DFT finished it. No distortion of lower symmetry was looked for, except any that an order of spins or orbitals brings, so the crystal may be unstable against one.", "The hull is built from a list of measured and predicted phases of these elements, in the same method. Most of those were relaxed by a learned potential and then loosely by DFT, which in a few left the potential's cell as it was.", "The states at the Fermi level are averaged over about 0.1 eV.", "Our list of phases has no other structure of this formula, so none was compared."], "values": {"formation_energy_eV_per_atom": -0.339, "energy_above_hull_meV_per_atom": 75, "cohesive_energy_eV_per_atom": 2.8, "band_gap_eV": 0.0, "states_at_fermi_level_per_eV_per_atom": 0.66, "unenhanced_sommerfeld_coefficient_mJ_per_K2_per_mol_of_atoms": 1.55, "density_g_per_cm3": 4.57, "volume_Å3_per_atom": 33.2, "magnetic_order": "none", "dimensions_of_bonding": 3, "is_polar": true, "nearest_neighbours_Å": {"La–In": 3.4, "La–Mg": 3.48, "Sr–In": 3.54}, "neighbours": {"Sr": "4 In at 3.54 Å, 4 Mg at 3.62 Å, 1 La at 3.93 Å and 4 Sr at 4.04 Å", "La": "4 In at 3.40 Å, 4 Mg at 3.48 Å and 1 Sr at 3.93 Å", "Mg": "4 La at 3.48 Å and 4 Sr at 3.62 Å", "In": "4 La at 3.40 Å and 4 Sr at 3.54 Å"}, "shortest_distances_of_other_pairs_Å": {"Mg–In": 3.81}, "lowest_mixture_of_other_formulas": [{"formula": "SrLaIn", "space_group": "Pnma", "share_of_atoms": 0.5, "formation_energy_eV_per_atom": -0.5, "structure_is_from": "OQMD"}, {"formula": "LaMgIn", "space_group": "P-62m", "share_of_atoms": 0.25, "formation_energy_eV_per_atom": -0.542, "structure_is_by_analogy": true}, {"formula": "SrMg2", "space_group": "P6_3/mmc", "share_of_atoms": 0.25, "formation_energy_eV_per_atom": -0.111, "structure_is_from": "the Materials Project"}], "energy_above_that_mixture_meV_per_atom": 75}, "structure": {"cell": {"a": 4.044, "c": 8.119}, "sites": [["Sr", "1a", 0, 0, 0], ["La", "1a", 0, 0, 0.484], ["Mg", "1b", 0.5, 0.5, 0.7272], ["In", "1b", 0.5, 0.5, 0.2577]], "relaxed_in": "r²SCAN", "before_relaxation": {"source": "a calculated one from the Alexandria database", "space_group": "P4mm", "cell": {"a": 4.022, "c": 8.189}, "sites": [["Sr", "1a", 0, 0, 0], ["La", "1a", 0, 0, 0.4883], ["Mg", "1b", 0.5, 0.5, 0.7288], ["In", "1b", 0.5, 0.5, 0.2609]]}}, "notes_on_the_results": {"notes": ["The formation energy is relative to fcc Sr (ferromagnetic in r²SCAN, unlike the real metal; the moments lower that metal by about 8 meV per Sr atom), double hcp La, hcp Mg and tetragonal In.", "No lower state came from starting with parallel or opposed spins."]}, "run_times": {"relaxation_and_ground_state": ["The learned potential PET-MAD, first guess at the structure, which DFT may not use (4 atoms): 9 s on 4 vCPUs (AMD EPYC).", "r²SCAN single point, 10 runs: from 6 s (4 atoms, 216 k-points, light settings) to 29 s (8 atoms, 144 k-points, spin-polarised, light settings) on 4 vCPUs (Intel Xeon), summing to 2.5 min.", "r²SCAN relaxation (4 atoms, 294 k-points, 5 steps): 20 s on 4 vCPUs (Intel Xeon).", "r²SCAN relaxation (4 atoms, 1,620 k-points, 5 steps): 22 s on 16 vCPUs (Intel Xeon).", "r²SCAN single point with band energies (4 atoms, 384 k-points, bands at 160 k-points): 20 s on 4 vCPUs (Intel Xeon).", "Together these used 19 vCPU-minutes."]}}